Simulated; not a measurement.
{"formula": "Cs2ZrBr5Cl", "space_group": "I4mm", "property": "relaxed structure and formation energy", "method": {"name": "r²SCAN+rVV10", "program": "dft"}, "notes": ["A learned potential took the relaxation's first steps, and DFT finished it. No distortion of lower symmetry was looked for, except any that an order of spins or orbitals brings, so the crystal may be unstable against one.", "The hull is built from a list of measured and predicted phases of these elements, in the same method. Most of those were relaxed by a learned potential and then loosely by DFT, which in a few left the potential's cell as it was.", "In our tests the cohesive energies of 22 transition metals missed by 0.4 eV per atom on average, and a compound carries its elements' errors in proportion.", "A label such as Br1 counts that element's sites, in the structure's order.", "The formation energy is relative to bcc Cs, ω-Zr (lower in r²SCAN+rVV10 than its usual form), solid Br₂ and Cl₂ molecules.", "Our list of phases has no other structure of this formula, so none was compared.", "The gap of a halide in r²SCAN+rVV10 is typically 25 to 35% too narrow, by our tests."], "structure": {"cell": {"a": 7.586, "c": 10.707}, "sites": [["Cs", "4b", 0, 0.5, 0], ["Zr", "2a", 0, 0, 0.2479], ["Br", "2a", 0, 0, 0.4944], ["Br", "8c", 0.2456, 0.2456, 0.2503], ["Cl", "2a", 0, 0, 0.0181]], "relaxed_in": "r²SCAN+rVV10", "before_relaxation": {"source": "a calculated one from the Alexandria database", "space_group": "I4mm", "cell": {"a": 7.885, "c": 11.189}, "sites": [["Cs", "4b", 0, 0.5, 0], ["Zr", "2a", 0, 0, 0.2485], ["Br", "2a", 0, 0, 0.4865], ["Br", "8c", 0.2385, 0.2385, 0.2499], ["Cl", "2a", 0, 0, 0.027]]}}, "values": {"formation_energy_eV_per_atom": -2.003, "energy_above_hull_meV_per_atom": 2, "cohesive_energy_eV_per_atom": 3.81, "band_gap_eV": 3.07, "gap_is_direct": false, "least_direct_gap_eV": 3.1, "density_g_per_cm3": 4.27, "volume_Å3_per_atom": 34.23, "magnetic_order": "none", "dimensions_of_bonding": 3, "is_polar": true, "nearest_neighbours_Å": {"Zr–Cl": 2.46, "Zr–Br": 2.63, "Cs–Br": 3.79}, "neighbours": {"Cs": "10 Br at 3.79 Å and 2 Cl at 3.80 Å [CsBr₁₀Cl₂ cuboctahedron]", "Zr": "1 Cl at 2.46 Å and 5 Br (4 at 2.63 and 1 at 2.64 Å) [ZrClBr₅ octahedron]", "Br1": "1 Zr at 2.64 Å and 4 Cs at 3.79 Å", "Br2": "1 Zr at 2.63 Å and 4 Cs at 3.79 Å", "Cl": "1 Zr at 2.46 Å and 4 Cs at 3.80 Å"}, "lowest_mixture_of_other_formulas": [{"formula": "Cs2ZrBr6", "space_group": "Fm-3m", "share_of_atoms": 0.833, "formation_energy_eV_per_atom": -1.925, "structure_is_by_analogy": true}, {"formula": "Cs2ZrCl6", "space_group": "Fm-3m", "share_of_atoms": 0.167, "formation_energy_eV_per_atom": -2.402, "structure_is_from": "the Materials Project"}], "energy_above_that_mixture_meV_per_atom": 2}, "notes_on_the_results": {"notes": ["No moments survive from a start with parallel spins.", "The band gap is indirect, from Γ to the zone-boundary point k = (0, 0, 1). The least direct gap lies at the zone-boundary point k = (0, 0, 1). Here k is in the reciprocal axes of the conventional cell."], "on_the_method": {"known_error": "On compounds with a large volume per atom in our tests, it missed measured formation enthalpies by 0.06 eV per atom and volumes by 1.7% on average. Its competing phases and elements may have used any of our builds. Put on one zero, their energies agreed within 0.13 meV per atom in nine of ten, but about one magnetic run in fifty ended in another state."}}, "run_times": {"relaxation_and_ground_state": ["The learned potential PET-MAD, first guess at the structure, which DFT may not use (9 atoms): 11 s on 4 vCPUs (AMD EPYC).", "r²SCAN+rVV10 single point, 2 runs (9 atoms): 17 s (3×3×3 k-mesh, spin-polarised) and 20 s (5×5×5 k-mesh) on 4 vCPUs (Intel Xeon).", "r²SCAN+rVV10 relaxation (9 atoms, 3×3×3 k-mesh, 7 steps): 21 s on 4 vCPUs (Intel Xeon).", "r²SCAN+rVV10 single point with band energies, 2 runs (9 atoms, 3×3×3 k-mesh): 11 s (bands at 19 k-points) and 12 s (bands at 38 k-points) on 4 vCPUs.", "Together these used 6.1 vCPU-minutes."]}}